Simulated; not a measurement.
{"material": "amorphous Si₆₄Al₂₀Ti₁₆ oxide", "nominal_atomic_percent": {"Al": 6.9, "O": 65.52, "Si": 22.07, "Ti": 5.52}, "how_its_cells_were_made": "The learned potential PET-MAD-S 1.6 cooled 6 melts of about 100 atoms (starting temperature 3800 to 4300 K) at 84 to 96 K/ps, with its pressure corrected to DFT's, to 45% of their starting temperature, and then to 300 K in a few ps. VASP, in r²SCAN+rVV10 without spin, then relaxed each glass's atoms and volume at 0 K. Springs kept the hot anions from pairing. So fast a quench leaves more disorder than a real glass has, and the composition may really crystallise or unmix.", "cell": "Number 6 of 6. One cell's values scatter about the glass's.", "atoms_in_the_cell": {"Al": 8, "O": 66, "Si": 22, "Ti": 5}, "structure": {"method": "A learned potential's quench, last relaxed in r²SCAN+rVV10 by our DFT code.", "cubic_cell_side_angstrom": 11.198, "positions_angstrom": {"Al": [[5.84, 8.33, 5.61], [10.35, 7.49, 8.17], [5.91, 6.5, 3.76], [11.12, 1.13, 0.34], [6.62, 1.94, 9.79], [7.29, 9.85, 10.1], [2.52, 1.56, 0.61], [2.31, 10.34, 10.33]], "O": [[4.2, 6.14, 3.69], [5.47, 2.58, 10.92], [9.77, 6.88, 9.67], [3.65, 1.77, 1.92], [0.99, 1.47, 1.77], [7.62, 9.66, 8.49], [9.95, 1.5, 5.82], [0.53, 0.11, 7.33], [10.7, 9.38, 1.51], [10.87, 0.3, 3.65], [2.08, 1.23, 4.32], [4.29, 4.74, 10.11], [4.11, 2.01, 6.38], [8.28, 5.27, 7.39], [0.97, 3.15, 5.87], [10.95, 4.78, 10.77], [11.05, 5.92, 7.46], [7.14, 9.31, 5.97], [6.54, 0.28, 10.47], [10.84, 2.4, 10.21], [6.57, 4.94, 0.17], [0.04, 6.97, 0.68], [6.31, 0.09, 4.24], [1.08, 4.98, 4.01], [5.64, 4.11, 7.03], [1.67, 9.0, 11.19], [1.86, 9.44, 6.19], [2.94, 6.31, 8.46], [5.63, 6.46, 8.54], [0.3, 8.76, 8.22], [6.32, 7.38, 0.99], [3.52, 3.51, 3.96], [8.37, 1.58, 3.7], [1.97, 3.12, 11.13], [1.41, 4.09, 8.76], [9.4, 10.32, 6.6], [8.35, 10.02, 2.56], [9.63, 0.42, 0.75], [4.35, 8.43, 6.43], [6.01, 8.33, 3.78], [10.63, 2.89, 3.69], [2.11, 10.51, 2.55], [9.0, 7.83, 7.17], [2.51, 10.14, 8.66], [1.36, 0.53, 10.77], [8.44, 9.38, 0.05], [2.95, 4.55, 6.22], [5.56, 9.37, 10.79], [2.27, 6.89, 5.7], [3.75, 0.09, 11.07], [8.18, 2.69, 9.88], [6.71, 2.22, 5.68], [7.04, 5.7, 2.75], [6.04, 1.77, 8.19], [8.8, 6.06, 0.77], [3.32, 8.84, 4.15], [4.04, 8.72, 1.63], [4.12, 7.25, 10.61], [10.01, 4.58, 5.53], [5.75, 10.82, 1.72], [9.52, 1.02, 8.39], [1.6, 7.99, 2.38], [6.25, 6.54, 5.56], [4.53, 4.19, 1.59], [10.03, 3.56, 8.07], [5.87, 2.51, 3.2]], "Si": [[1.21, 0.55, 3.12], [4.27, 6.19, 9.4], [5.61, 2.47, 6.85], [1.29, 9.88, 7.64], [2.95, 8.4, 5.67], [5.28, 10.94, 0.2], [9.91, 1.51, 4.2], [7.25, 5.99, 1.19], [6.82, 1.64, 4.19], [0.08, 3.93, 4.74], [4.97, 8.08, 0.48], [9.29, 10.11, 1.21], [9.54, 2.44, 9.12], [4.4, 2.96, 2.65], [9.81, 4.84, 7.11], [10.13, 6.18, 11.04], [2.79, 9.02, 2.67], [0.8, 3.69, 10.23], [8.28, 9.26, 7.08], [0.68, 8.36, 1.08], [5.19, 4.09, 0.11], [10.18, 0.44, 7.02]], "Ti": [[6.64, 9.98, 3.09], [2.8, 5.48, 4.56], [1.82, 5.31, 7.5], [6.53, 5.63, 7.17], [2.69, 2.56, 5.39]]}}, "density": {"method": "The volume that VASP's r²SCAN+rVV10 gave after the learned potential's quench.", "known_error": "It was 4% from the measured density (root mean square) in 45 oxide glasses and dense films.", "g_per_cm3": 2.52}, "thermal_conductivity": {"method": "Calculated by the harmonic theory of Allen and Feldman, in r²SCAN+rVV10 without spin, by our plane-wave PAW DFT code. That relaxed the cell's atoms again at its volume, to 0.003 eV/Å, and found its force constants by perturbation theory, at 500 eV and Γ. They were interpolated to 4×4×4 wavevectors, with the long-ranged forces of the Born charges. A mode's diffusivity sums its couplings to the others by the heat flux, and we gave that sum's delta function a Gaussian's standard deviation of 1.4 meV, which is four spacings of the lower half of the modes. The modes have Bose–Einstein statistics, and the structure is frozen at every temperature. Anharmonicity, the long free paths of sound waves, any electrons' heat and a film's interfaces are left out.", "known_error": "It usually reads low, and it failed its check on films. For about 55 bulk oxide glasses at room temperature, it gave a median 0.8 of the measured value, and 0.65 to 1.1 for eight in ten. About a quarter of those were measured as diffusivities, which we multiplied by our own heat capacities. For 19 oxide and nitride films the median was 0.8 too, but that range was 0.5 to 1.6, and it predicted the changes between one laboratory's films no better than assuming none. In–Zn and In–Ga–Zn oxides read 0.45 to 0.75, and no oxide of Hf or Zr could be checked. Other temperatures are nearly unchecked, and the cold values can be much lower still, as Si₃N₄'s was at 100 K.", "at_300_k_w_per_m_k": 0.95, "along_x_y_and_z_at_300_k_w_per_m_k": [1.04, 0.923, 0.887], "by_temperature_w_per_m_k": {"100 K": 0.466, "150 K": 0.653, "200 K": 0.784, "250 K": 0.879, "300 K": 0.95, "400 K": 1.05, "500 K": 1.11, "600 K": 1.15}}, "dielectric_response": {"method": "Perturbation theory in r²SCAN+rVV10 by our DFT code, on a shifted 2×2×2 mesh, with the ions' part from the harmonic modes at Γ. One soft mode can dominate that part in a cell.", "known_error": "These weren't themselves checked against measurements. In 356 oxide cells both constants were a median 2% above those of a method in VASP, whose static constant erred by about 25% against measured oxides. That one was 1.6 to 1.8 times too high for five of nine films with much La or Zr, and only 0.4 to 0.6 of the four highest measured constants, those of Nb₂O₅, SrTa₂O₆, LaLuO₃ and a bismuth borate.", "electronic_dielectric_constant": 2.54, "static_dielectric_constant": 5.88, "mean_born_charges_e": {"Al": 2.77, "O": -1.76, "Si": 3.39, "Ti": 3.81}}, "run_times": ["r²SCAN+rVV10 relaxation, perturbation theory with a field and Allen–Feldman sums in our DFT code (101 atoms): 419 s on 16 vCPUs (AMD EPYC)."]}